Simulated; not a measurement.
{"formula": "V2O3(SeO3)2", "space_group": "P2_1/c", "property": "point defect", "of": {"defect": "Nb on V's site", "site": ["V", "4e", 0.388, 0.1286, 0.6313]}, "method": {"name": "r²SCAN+rVV10 supercell at one k-point, searched from several starting structures in PBEsol, relaxed in VASP, given its energies by single points in our DFT code, corrected for its size, and set against HSE06's band edges", "program": "VASP 6.6.1 for the supercells' structures, with our DFT code for their energies, our DFT code for the band edges and the permittivity, and pydefect 0.10.1 for the correction", "known_error": "Twenty-nine levels of Ti to Cu, nearly all in tetrahedral semiconductors, were 0.2 eV from measured ones on average, but both in gaps of over 3.5 eV were 0.8 too high, and localised holes were up to 0.8 eV too deep; formation energies were 0.5 eV off for Schottky and Frenkel pairs, nearly all in halides, and a like calculation of neutral oxygen vacancies was 0.8 eV off; those tests had no 4d or 5d guest. All those tests but the oxygen vacancies' had VASP's energies for the supercells, and not our DFT code's. The cells weren't relaxed again in our DFT code, which would usually change the energies only slightly."}, "notes": ["Charges from +4 to −2 were calculated, in a supercell of 104 atoms whose images lie 9.9 Å apart. There, at one mean-value k-point, away from Γ, VASP relaxed 24 defect structures with PBEsol, and then, with r²SCAN+rVV10, the best at each charge that the defect held. A relaxation stops, often at its first step in the second functional, once it is predicted to gain under 4 meV more in the first or 8 meV in the second, and that gain is counted. One that runs out of steps may have up to 50 meV left. The size correction (after Kumagai and Oba) uses a static permittivity of 5 to 26 by axis. Of two sites it is on the one that is lowest at a charge of 0, by 0.10 eV in PBEsol. Its other charges were started only there, and on another site its levels may differ.", "Where Nb has a partly filled d or f shell, its levels are less sure, since r²SCAN misplaces such a shell.", "The remaining notes are on the crystal's structure and ground state.", "In our tests on thirteen oxides of pentavalent V, the gap in r²SCAN was from 13% narrower than the measured one to 30% wider, and more often wider."], "caution": "Some of these results are doubtful; see the notes after them.", "values": {"host_band_gap_eV": 3.3, "stable_charges": null, "transition_levels": [{"charges": "+3/+2", "above_valence_band_eV": null, "below_conduction_band_eV": null}, {"charges": "+2/+1", "above_valence_band_eV": null, "below_conduction_band_eV": null}, {"charges": "+1/0", "above_valence_band_eV": null, "below_conduction_band_eV": null}], "formation_energy_with_fermi_level_at_valence_band_top_eV": {"+4": null, "+3": null, "+2": null, "+1": null, "0": 0.4}, "formation_energy_with_fermi_level_in_mid_gap_eV": 0.4, "growth_for_these_energies": {"favours_the_defect": "most", "chemical_potentials_from_elements_at_0_K_eV": {"Nb": -7.57, "V": -6.1}, "in_equilibrium_with": ["solid Nb₂O₂(Se₂O₅)(SeO₃)₂ from the Materials Project", "solid NbVO₅ from the Materials Project"]}, "unpaired_electrons": {"+3": null, "+2": 0, "+1": 1, "0": 0}}, "structure": {"cell": {"a": 7.046, "b": 7.008, "c": 13.91, "beta": 101.2}, "sites": [["V", "4e", 0.0385, 0.1688, 0.4253], ["V", "4e", 0.388, 0.1286, 0.6313], ["Se", "4e", 0.0435, 0.72, 0.3581], ["Se", "4e", 0.4016, 0.6787, 0.6266], ["O", "4e", 0.0643, 0.537, 0.8412], ["O", "4e", 0.0918, 0.6967, 0.4829], ["O", "4e", 0.1708, 0.1707, 0.8932], ["O", "4e", 0.1864, 0.0618, 0.5305], ["O", "4e", 0.2023, 0.7355, 0.1656], ["O", "4e", 0.2025, 0.1924, 0.1654], ["O", "4e", 0.4672, 0.0974, 0.766], ["O", "4e", 0.4717, 0.7281, 0.4073], ["O", "4e", 0.4924, 0.1029, 0.3867]], "relaxed_in": "r²SCAN+rVV10", "starting_structure": "a calculated one from the Materials Project"}, "ground_state": {"method": "r²SCAN+rVV10", "program": "our DFT code", "energy_above_hull_meV_per_atom": 0, "magnetic_order": "none"}, "notes_on_the_results": {"notes": ["Aligned by the mean electrostatic potential, HSE06's valence-band top lies 0.55 eV below r²SCAN+rVV10's, and its conduction-band bottom 0.56 eV above r²SCAN+rVV10's, whose gap is 2.20 eV with the supercell's settings. Unless it is said below, a deep level stays put while those edges move, so its depth changes by that edge's shift.", "The formation energies and levels are from single points in our DFT code with r²SCAN+rVV10, at the same k-point, on the structures that VASP relaxed: the perfect cell's and the defect's at charges of +4, +3, +2, +1 and 0, and also as the trapped hole distorts it. The elements' energies are our DFT code's too, as the chemical potentials are. The structures, the spins, the orbitals that decide which states count and the relaxation that follows a capture are VASP's. So are r²SCAN's own gap and band edges above, and the energy by which the perfect crystal traps a carrier, which therefore compares only roughly with the energies here.", "At a charge of 0, it has 5 O at 1.75 to 2.07 Å, where V had 5 O at 1.57 to 1.94 Å. At a charge of +3, with one unpaired electron and 92% of the atoms' spin on two O, it has 7 O at 1.83 to 2.21 Å, where V had 5 O at 1.57 to 1.94 Å, and lies 1.1 Å off the site, and one O atom has moved 1.3 Å off its site, and two O have formed a bond of 1.33 Å. At a charge of +1 the defect has the localised hole. It is shared by two O, which close from 2.55 to 2.27 Å and hold 52% and 34% of its orbital. Farther out, one O at 2.71 Å moves most, by 0.34 Å.", "At a charge of +4 it or the atoms near it can rearrange, but the best such structure that was found didn't come out stable: it has 6 O at 1.82 to 2.19 Å, where V had 5 O at 1.57 to 1.94 Å (of which 1 O is now 2.82 Å away), and lies 1.3 Å off the site, and one O atom has moved 1.4 Å off its site, and two O have formed a bond of 1.27 Å.", "The following capture's numbers are only for information, and aren't settled, since the energy of one of its two charges isn't. At a charge of +1 the defect can capture an electron from the conduction-band bottom, which frees 2.72 eV. The atoms then move, by 3.6 amu^½ Å in mass-weighted distance, and give 1.27 eV to phonons, so the emission peaks at 1.45 eV. Of that relaxation, 0.22 eV is the correction for the cell's size, mostly for the ions' polarisation beyond it. The motion and its forces are only those within the cell. By the forces that set off that motion, the phonons' mean energy is 55 meV, and so the Huang–Rhys factor is 23. That makes the band 0.62 eV wide at half its height in the cold, and 0.70 eV at 300 K. The two states' parabolas cross 0.41 eV up, which is the classical barrier to capture without light. Any error in HSE06's gap passes into these energies.", "The closed shell at a charge of +2 came out unstable beside a stable open one, from whose structure it wasn't started. So a lower form or spin of it may have been missed, and its energy and levels aren't settled. A hole traps itself beside it by 0.56 eV, and in the perfect crystal by 0.55 eV, both by VASP, so the defect hardly binds it, and the energy and levels at a charge of +1 aren't counted.", "These numbers aren't settled, and are only for information. With the Fermi level at the valence-band top, the formation energy came out at 0.11 eV at a charge of +2 and −0.18 eV at +1. A localised carrier's energy is from an orbital of the distorted cell without it, and moves with its band edge from r²SCAN to HSE06.", "O₂ is taken as no richer than at 1000 K and 1 bar, and all else is at 0 K. With the Fermi level near enough to the valence-band top its energy is below zero, so it would form until it had pushed the Fermi level back.", "The size correction reaches 2.1 eV, so the energy at a charge of +4 is less sure. Its structure at a charge of +2 isn't described here, and may differ by bonds that are broken or made. An electron that might trap itself beside it wasn't sought. Only the nearest neighbours are listed, so longer bonds may be left out. In such a compound of V, HSE06's gap may be too wide as well as too narrow, and the levels' depths err with it. The edges' error also passes into the formation energies of charged states, and of those with a shallow or localised carrier.", "With two or more holes, this defect may have a lower structure than the search found, since the atoms around it can then bond or move in more ways than were tried. So the values that this is likeliest to change aren't given, and the others are for the structures that were found.", "The remaining notes are on the crystal's structure and ground state.", "Learned potentials relaxed some other structures of this formula and put them higher, and DFT didn't calculate them, so one may still be lower."]}, "run_times": {"this_property": ["Our DFT code, r²SCAN single point, 2 runs (52 atoms): 10 s (18 k-points) and 24 s (72 k-points) on 16 vCPUs (AMD EPYC).", "Our DFT code, r²SCAN single point with band energies, 3 runs (52 atoms): from 13 s (18 k-points, bands at 5 k-points) to 37 s (18 k-points, bands at 66 k-points) on 16 vCPUs (AMD EPYC), summing to 64 s.", "Our DFT code, HSE06 single point (52 atoms, 18 k-points): 4.8 min on 32 vCPUs (AMD EPYC).", "Our DFT code, r²SCAN DFPT Γ-point phonons, permittivity and Born charges with their ground state (52 atoms, 24 k-points, further k-points of its own for the field's response): 5.8 min on 16 vCPUs (AMD EPYC).", "pydefect, finite-size charge corrections, 30 runs: 2 to 8 s each on 4 vCPUs (AMD EPYC), summing to 1.9 min.", "Our DFT code, r²SCAN+rVV10 single point, 7 runs (104 atoms, 1 k-point): from 33 s to 64 s (spin-polarised, charged cell) on 4 vCPUs (Intel Xeon), summing to 5.4 min.", "Our DFT code, r²SCAN+rVV10 single point with band energies, 2 runs (52 atoms, 32 k-points): 68 s (bands at 4 k-points) and 2.6 min (bands at 12 k-points) on 4 vCPUs (Intel Xeon).", "Its runs, timed or not, include those on the perfect crystal, and any on an element, but not those behind its hull of competing phases."]}}